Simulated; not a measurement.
{"formula": "C18H20CuN6O14", "space_group": "P-1", "property": "effective masses", "method": {"name": "r²SCAN+rVV10 without spin–orbit coupling or phonons, as the bare bands' conductivity masses, averaged over each edge's carriers at 300 K", "program": "The DFT code and BoltzTraP2 26.3.1"}, "notes": ["A carrier's mass is the harmonic mean over directions.", "The distance to the next band is the least at one k-point, among the states within 0.1 eV of the edge.", "A density-of-states mass is that of one band with both spins which would hold as many carriers.", "The moments are held in their order, which a real crystal may have lost at 300 K. Another order, even of nearly the same energy, can halve or double a heavy mass.", "Values are capped at 50 mₑ. A heavier mass is only rough, and the interpolation's noise can make it far too light.", "Coordinates of k are in the reciprocal axes of the conventional cell.", "The remaining notes are on the crystal's structure and ground state.", "Without a U, the gap in r²SCAN+rVV10 of a compound with moments on an open d shell can be several times too narrow.", "r²SCAN+rVV10 can choose the wrong magnetic order, or give one to a crystal that really has none."], "caution": "Some of these results are doubtful; see the notes after them.", "values": {"electron_mass_mₑ": 6.3, "electron_masses_by_direction_mₑ": {"at 5° from c": 3.2, "at 17° from [110]": 8.4, "at 19° from the normal to the bc plane": 24}, "electron_density_of_states_mass_mₑ": 4.5, "effective_density_of_conduction_states_at_300_K_per_cm3": 2.4e+20, "conduction_bottom_at": "zone-boundary point k = (0, 0, 0.5)", "distance_to_the_next_conduction_band_of_its_spin_eV": 0.04, "distance_to_the_conduction_bottom_of_the_other_spin_eV": 0.03, "hole_mass_mₑ": "over 50", "hole_masses_by_direction_mₑ": {"at 4° from a": "over 50", "at 5° from c": "over 50", "at 5° from the normal to the ac plane": "over 50"}, "hole_density_of_states_mass_mₑ": 14, "effective_density_of_valence_states_at_300_K_per_cm3": 1.3e+21, "valence_top_at": "zone-boundary point k = (0.5, 0, 0.5)", "distance_to_the_next_valence_band_of_its_spin_eV": 0.37, "distance_to_the_valence_top_of_the_other_spin_eV": 0.25}, "structure": {"cell": {"a": 6.748, "b": 7.777, "c": 10.937, "alpha": 77.42, "beta": 86.31, "gamma": 75.26}, "sites": [["Cu", "1a", 0, 0, 0], ["C", "2i", 0.0271, 0.6364, 0.7522], ["C", "2i", 0.1082, 0.0842, 0.7368], ["C", "2i", 0.2708, 0.1688, 0.7654], ["C", "2i", 0.2814, 0.1509, 0.3536], ["C", "2i", 0.3081, 0.1858, 0.8899], ["C", "2i", 0.3889, 0.229, 0.6657], ["C", "2i", 0.475, 0.2676, 0.899], ["C", "2i", 0.4055, 0.6776, 0.2009], ["C", "2i", 0.4506, 0.6958, 0.3185], ["O", "2i", 0.0171, 0.9641, 0.1782], ["O", "2i", 0.099, 0.0635, 0.627], ["O", "2i", 0.2122, 0.1286, 0.9879], ["O", "2i", 0.1907, 0.5683, 0.4109], ["O", "2i", 0.3939, 0.3285, 0.0952], ["O", "2i", 0.3528, 0.6844, 0.5238], ["O", "2i", 0.2868, 0.7261, 0.962], ["N", "2i", 0.0577, 0.2281, 0.3615], ["N", "2i", 0.3248, 0.6457, 0.4235], ["N", "2i", 0.5299, 0.2906, 0.0189], ["H", "2i", -0.0112, 0.1185, 0.3732], ["H", "2i", -0.0328, 0.5174, 0.7593], ["H", "2i", -0.0191, 0.6976, 0.8331], ["H", "2i", 0.0219, 0.2826, 0.4396], ["H", "2i", 0.1931, 0.6003, 0.7431], ["H", "2i", 0.3104, 0.0925, 0.2706], ["H", "2i", 0.3264, 0.0463, 0.4378], ["H", "2i", 0.3617, 0.2576, 0.3458], ["H", "2i", 0.2808, 0.6209, 0.1865], ["H", "2i", 0.3563, 0.2152, 0.5735]], "relaxed_in": "r²SCAN+rVV10", "starting_structure": "a measured one from the Crystallography Open Database"}, "ground_state": {"method": "r²SCAN+rVV10", "program": "dft", "energy_above_hull_meV_per_atom": 399, "magnetic_order": "ferromagnetic", "kind_of_order_is_decided_in_this_method": false}, "notes_on_the_results": {"notes": ["Holes, whose edge lies at the zone-boundary point k = (0.5, 0, 0.5): 300 mₑ at 4° from a, 920 at 5° from c and 3900 at 5° from the normal to the ac plane, with a harmonic mean of 640. Their density-of-states mass, that of one band with both spins which would hold as many carriers as all their valleys do, is 13.7 mₑ. At the edge's own wavevector, the next band of its spin lies 0.64 eV lower. Among the states within 0.1 eV of the edge, that vertical distance falls to about 0.37 eV. The other spin's edge lies about 0.25 eV lower.", "HSE06 puts the valence top at Γ, so the holes' masses may differ from these.", "The gap of these bands, 1.75 eV, is well under HSE06's, 2.93, but HSE06 can overstate the gaps of such compounds, so either may be the nearer.", "The remaining notes are on the crystal's structure and ground state.", "The crystal's relaxation moved far from the starting structure.", "Its volume ends 8% smaller and its cell's b ends 8% shorter than in the measured structure from which it began. The calculation leaves out thermal and zero-point expansion.", "The magnetic order is undecided, since the lowest states are too close to rank with confidence."], "on_the_method": {"known_error": "We have no test on magnets or on crystals of molecules or on bands as narrow as its electrons' and holes', whose masses depend strongly on the functional, and whose real carriers often hop as small polarons."}}, "run_times": {"this_property": ["r²SCAN+rVV10 single point with band energies, 4 runs (59 atoms, 96 k-points, spin-polarised): from 1.8 min to 3.7 min (both of those: bands at 320 k-points) on 16 vCPUs, summing to 10 min.", "BoltzTraP2, band interpolation and Boltzmann transport (59 atoms, 12 bands, 317 irreducible k-points): 4 s on 4 vCPUs (AMD EPYC).", "Together these used 2.7 vCPU-hours."]}}